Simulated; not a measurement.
{"formula": "Cd4TeSe3", "space_group": "Pmm2", "property": "point defect", "of": {"defect": "In on Cd's site", "site": ["Cd", "1a", 0, 0, 0]}, "method": {"name": "r²SCAN+rVV10 supercell at one k-point, searched from several starting structures in PBEsol, corrected for its size, and set against HSE06's band edges", "program": "VASP 6.6.1, with our DFT code for the band edges and the permittivity, and pydefect 0.10.1 for the correction", "known_error": "Twenty donors' levels were 0.15 eV from measured ones on average, but the seven deeper than 0.1 eV were 0.4 off and the worst 1.4; formation energies were 0.5 eV off for Schottky and Frenkel pairs, nearly all in halides, and a like calculation of neutral oxygen vacancies was 0.8 eV off."}, "notes": ["Charges from +1 to −1 were calculated, in a supercell of 48 atoms whose images lie 10.7 Å apart. There, at one mean-value k-point, away from Γ, VASP relaxed 14 defect structures with PBEsol, and then, with r²SCAN+rVV10, the best at each charge that the defect held. A relaxation stops, often at its first step in the second functional, once it is predicted to gain under 4 meV more in the first or 8 meV in the second, and that gain is counted. One that runs out of steps may have up to 50 meV left. The size correction (after Kumagai and Oba) uses a static permittivity of 10.1 to 10.2 by axis. Of three sites it is on the one that is lowest at a charge of +1, by 0.02 and 0.05 eV in PBEsol. Its other charges were started only there, and on another site its levels may differ.", "Only the nearest neighbours are listed, so longer bonds may be left out.", "The remaining notes are on the crystal's structure and ground state.", "Without spin–orbit coupling, a narrow gap in r²SCAN+rVV10 of a compound of Sb, Te, Hg or Tl can be too wide as well as too narrow.", "With spin–orbit coupling a gap in r²SCAN+rVV10 is usually too narrow, so it needn't be nearer the real one than the gap without."], "caution": "Some of these results are doubtful; see the notes after them.", "values": {"host_band_gap_eV": 1.28, "stable_charges": [1, 0], "transition_levels": [{"charges": "+1/0", "above_valence_band_eV": 1.27, "below_conduction_band_eV": 0.01, "kind": "shallow donor"}], "formation_energy_with_fermi_level_at_valence_band_top_eV": {"+1": -0.95, "0": 0.32}, "formation_energy_with_fermi_level_in_mid_gap_eV": -0.31, "growth_for_these_energies": {"favours_the_defect": "most", "chemical_potentials_from_elements_at_0_K_eV": {"In": 0.0, "Cd": -0.14}, "in_equilibrium_with": ["the phases into which the crystal would decompose, in its place", "solid CdSe from the Materials Project", "solid InSe from the Materials Project"]}}, "structure": {"cell": {"a": 4.391, "b": 8.786, "c": 6.187}, "sites": [["Cd", "1a", 0, 0, 0], ["Cd", "1b", 0, 0.5, 0.038], ["Cd", "2h", 0.5, 0.2616, 0.5377], ["Te", "1c", 0.5, 0, 0.2792], ["Se", "1d", 0.5, 0.5, 0.278], ["Se", "2g", 0, 0.2585, 0.7789]], "relaxed_in": "r²SCAN+rVV10", "starting_structure": "a calculated one from the Materials Project"}, "ground_state": {"method": "r²SCAN+rVV10", "program": "our DFT code", "energy_above_hull_meV_per_atom": 8, "magnetic_order": "none"}, "notes_on_the_results": {"notes": ["Aligned by the mean electrostatic potential, HSE06's valence-band top lies 0.23 eV below r²SCAN+rVV10's, and its conduction-band bottom 0.23 eV above r²SCAN+rVV10's, whose gap is 0.82 eV with the supercell's settings. These values leave out spin–orbit coupling, which narrows the ground state's gap by 0.12 eV. Unless it is said below, a deep level stays put while those edges move, so its depth changes by that edge's shift.", "The level (+1/0) is shallow: no deeper state of its electron was found by a search that began in PBEsol, and a hydrogen-like model with a calculated band mass of 0.11 free-electron masses binds it by roughly 0.014 eV.", "At a charge of +1, it has 2 Se at 2.62 Å and 2 Te at 2.75 Å, where Cd had 2 Se at 2.65 Å and 2 Te at 2.79 Å.", "These energies put the crystal 8 meV per atom above its competing phases of other formulas, which is within the functional's error, so it is taken as level with them, which narrows the chemical potentials' range or fixes them.", "With the Fermi level at the valence-band top, the formation energy is 2.72 eV at a charge of −1. By these runs that charge is never stable, and in a larger cell the defect may not keep it.", "With the Fermi level less than 0.95 eV above the valence-band top its energy is below zero, so it would form until it had pushed the Fermi level back."]}, "run_times": {"this_property": ["Our DFT code, r²SCAN single point, 2 runs (8 atoms): 9 s (54 k-points) and 18 s (144 k-points) on 4 vCPUs (Intel Xeon 6975P-C).", "Our DFT code, r²SCAN single point with band energies, 3 runs (8 atoms): from 12 s (96 k-points, bands at 4 k-points) to 24 s (108 k-points, bands at 4 k-points) on 4 vCPUs, summing to 55 s.", "Our DFT code, HSE06 single point (8 atoms, 90 k-points): 1.7 min on 16 vCPUs (AMD EPYC).", "Our DFT code, r²SCAN DFPT Γ-point phonons, permittivity and Born charges with their ground state (8 atoms, 96 k-points, 350-point k-mesh for the density and further k-points of its own for the field's response): 2.7 min on 16 vCPUs (Intel Xeon).", "pydefect, finite-size charge corrections, 16 runs: 2 to 3 s each on 4 vCPUs (AMD EPYC), summing to 36 s.", "Its runs, timed or not, include those on the perfect crystal, and any on an element, but not those behind its hull of competing phases."]}}